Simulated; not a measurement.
{"material": "amorphous Hf₅₁Zr₃₇Al₁₂ oxide", "family": "amorphous high-κ oxides", "design": {"base": "Hf", "second": "Zr", "second_percent": 37, "third": "Al", "third_percent": 12, "fourth": null, "fourth_percent": 0, "nitrogen": 0}, "nominal_atomic_percent": {"Al": 4.08, "Hf": 17.35, "O": 65.99, "Zr": 12.59}, "method": "One cell of this glass, which learned potentials quenched from the melt and DFT then relaxed. One cell's values scatter about the glass's. Springs kept the hot anions from pairing. So fast a quench leaves more disorder than a real glass has, and the composition may really crystallise or unmix. VASP then calculated the cells in r²SCAN+rVV10 at one k-point, without spin. A cell counts as relaxed if no force is over 0.15 eV/Å. A learned potential proposes how the ions follow a strain or a field, and directions in which it slides are pinned. That can leave one cell's modulus a fifth too high. The moduli are Voigt's averages, an upper bound. Neighbours are counted within 1.32 times the cation's usual distance to its three nearest anions, and their means are over the cations. The mean bond length averages each kind of bond's median. The formation energy is from the elements' crystals and molecules, whose runs had their own cutoff and k-meshes, with no correction. The electrons' responses are plain r²SCAN's. The spectrum is of independent electrons on a finer mesh, with the empty bands raised by HSE06's shift. Tauc's line is fitted where α is 30,000 to 200,000 per cm, and no gap is given where it ends well below the cells' lowest transitions. The index is at 633 nm, from ε∞ in a finite field, with that spectrum's dispersion.", "check_against_measurements": {"summary": "Against measurements on dense films and bulk glasses of oxides and oxynitrides, this method's mean error, and its root-mean-square error in a change, were: density 1% low and 5% (45 cases); Young's modulus 18% low and 21% (29 cases); index 1% high and 3% (34 cases); dielectric constant κ 3% low and 37% (76 cases); Tauc gap 13% low and 23% (31 cases, and 1 with no value). Over amorphous materials of all sorts, they were 1% high and 2% for 50 bond lengths, and 1% high and 13% for 53 coordination numbers. No formation energy or thermal conductivity was compared.", "properties": {"density": {"bar": "met", "least_change_taken_as_resolved": "12%"}, "Young's modulus": {"bar": "missed, with an error in a change of 21% (23% among films), against a bar of 11% and 64% for predicting no change", "least_change_taken_as_resolved": "26%"}, "refractive index": {"bar": "missed, with an error in a change of 4.1% among films, against a bar of 3.5% and 19% for predicting no change", "least_change_taken_as_resolved": "7%"}, "dielectric constant κ": {"bar": "missed, with an error in a change of 37% (45% among films), against a bar of 15% and 90% for predicting no change", "least_change_taken_as_resolved": "57%"}, "Tauc gap": {"bar": "missed, with an error in a change of 23%, against a bar of 9% and 39% for predicting no change", "least_change_taken_as_resolved": "26%"}, "mean bond length": {"bar": "missed, with an error in a change of 2.7% among films, against a bar of 2% and 22% for predicting no change", "least_change_taken_as_resolved": "4%"}, "mean coordination number": {"bar": "missed, with an error in a change of 13% (15% among films), against a bar of 10% and 69% for predicting no change", "least_change_taken_as_resolved": "17%"}}}, "known_limit": "In the comparison with measurements, five of nine films with much La or Zr had a calculated κ of 1.6 to 1.8 times the measured one, though two of LaLuO₃ had a third too little. So a rise in κ that comes from adding either may not be real.", "atoms_in_the_cell": {"Al": 4, "Hf": 17, "O": 66, "Zr": 13}, "density_g_per_cm3": 7.372, "youngs_modulus_gpa": 130.656, "mean_coordination": 6.324, "mean_bond_length_angstrom": 2.093, "formation_energy_ev_per_atom": -3.656, "static_dielectric_constant": 21.405, "refractive_index": 2.101, "tauc_gap_ev": 5.459, "bulk_modulus_gpa": 128.954, "shear_modulus_gpa": 49.077, "electronic_dielectric_constant": 4.282, "hse06_gap_between_levels_at_gamma_ev": 5.367, "failures": [], "structure_from_the_learned_potential": {"cubic_cell_side_angstrom": 10.695, "positions_angstrom": {"Al": [[0.503, 8.135, 7.764], [7.766, 10.032, 5.159], [0.778, 10.634, 6.488], [7.437, 6.778, 0.834]], "Hf": [[10.117, 6.191, 2.054], [6.234, 10.066, 7.776], [3.435, 8.767, 8.517], [1.031, 0.509, 0.274], [5.18, 3.225, 4.479], [3.521, 0.706, 3.119], [6.022, 7.06, 6.23], [8.661, 2.218, 5.776], [2.6, 8.376, 0.88], [3.839, 1.384, 6.874], [9.272, 3.081, 10.47], [5.433, 6.429, 9.464], [7.355, 5.389, 3.924], [0.448, 2.908, 3.064], [1.033, 2.832, 7.892], [10.42, 9.699, 3.33], [3.332, 3.322, 10.282]], "O": [[7.466, 4.231, 9.843], [1.949, 9.285, 7.157], [1.736, 4.258, 9.531], [3.441, 9.632, 3.98], [5.344, 2.516, 10.387], [3.746, 4.308, 1.274], [7.7, 9.833, 9.17], [10.273, 9.638, 7.44], [5.677, 1.418, 7.86], [5.703, 5.2, 5.252], [2.295, 9.833, 10.071], [4.27, 10.082, 6.958], [8.013, 5.51, 1.943], [7.49, 6.865, 9.701], [0.924, 9.97, 4.875], [10.056, 4.969, 0.4], [3.727, 7.353, 2.266], [4.694, 7.845, 4.926], [9.437, 5.592, 3.945], [6.78, 0.24, 0.932], [6.854, 7.237, 3.936], [8.154, 1.893, 9.294], [9.128, 7.64, 0.987], [7.816, 0.436, 6.684], [1.63, 4.339, 6.733], [2.919, 1.518, 0.681], [1.846, 1.345, 6.569], [2.915, 2.168, 8.604], [8.164, 6.351, 6.222], [5.481, 8.047, 8.111], [8.971, 10.439, 2.061], [6.662, 8.304, 1.393], [1.322, 6.754, 0.938], [0.996, 4.763, 2.621], [4.86, 10.099, 9.434], [3.881, 7.589, 10.186], [8.825, 0.663, 4.323], [7.161, 2.667, 4.387], [1.797, 1.587, 3.35], [4.154, 9.909, 1.648], [10.028, 10.201, 10.298], [4.582, 4.563, 9.217], [3.554, 6.957, 6.961], [10.562, 2.126, 1.308], [1.194, 9.825, 1.798], [6.894, 8.897, 6.231], [10.039, 3.054, 4.638], [0.096, 7.718, 3.312], [6.505, 10.2, 3.8], [1.637, 7.512, 8.981], [5.855, 5.887, 0.651], [0.735, 7.333, 6.177], [4.537, 3.385, 6.547], [9.994, 4.219, 8.664], [6.294, 5.574, 7.785], [7.893, 2.756, 1.422], [9.97, 6.876, 8.413], [2.503, 6.426, 4.537], [5.866, 4.425, 2.925], [5.249, 1.801, 2.507], [7.783, 3.567, 7.068], [10.206, 1.535, 7.012], [0.158, 1.78, 9.512], [3.367, 4.111, 4.123], [9.038, 8.896, 4.684], [4.262, 1.426, 4.874]], "Zr": [[3.224, 5.145, 6.022], [2.9, 5.5, 2.673], [9.259, 0.392, 8.574], [2.696, 8.307, 5.348], [7.422, 1.123, 2.732], [6.202, 3.307, 8.348], [8.207, 9.451, 0.464], [6.202, 3.929, 1.027], [8.378, 5.564, 8.24], [5.36, 8.561, 3.106], [9.777, 7.138, 5.177], [4.922, 0.549, 0.286], [0.605, 5.87, 9.71]]}}, "structure_relaxed_by_dft": {"cubic_cell_side_angstrom": 10.664, "positions_angstrom": {"Al": [[0.487, 8.122, 7.742], [7.755, 10.002, 5.132], [0.749, 10.627, 6.466], [7.411, 6.755, 0.84]], "Hf": [[10.089, 6.173, 2.055], [6.218, 10.023, 7.735], [3.416, 8.738, 8.486], [1.027, 0.5, 0.272], [5.152, 3.205, 4.457], [3.5, 0.708, 3.073], [6.021, 7.039, 6.217], [8.63, 2.22, 5.764], [2.598, 8.358, 0.887], [3.82, 1.37, 6.843], [9.249, 3.074, 10.444], [5.41, 6.414, 9.438], [7.333, 5.353, 3.93], [0.446, 2.902, 3.069], [1.037, 2.828, 7.878], [10.393, 9.682, 3.325], [3.32, 3.298, 10.266]], "O": [[7.445, 4.224, 9.819], [1.911, 9.294, 7.171], [1.714, 4.219, 9.54], [3.432, 9.606, 3.946], [5.326, 2.499, 10.346], [3.744, 4.284, 1.285], [7.67, 9.799, 9.13], [10.202, 9.606, 7.389], [5.658, 1.392, 7.827], [5.635, 5.193, 5.242], [2.298, 9.824, 10.042], [4.236, 10.026, 6.897], [7.985, 5.489, 1.945], [7.47, 6.846, 9.676], [0.93, 9.94, 4.866], [10.012, 4.956, 0.391], [3.726, 7.336, 2.259], [4.687, 7.839, 4.936], [9.415, 5.564, 3.933], [6.768, 0.245, 0.912], [6.821, 7.202, 3.919], [8.119, 1.885, 9.275], [9.103, 7.617, 0.985], [7.783, 0.446, 6.641], [1.66, 4.343, 6.754], [2.922, 1.502, 0.726], [1.833, 1.355, 6.545], [2.912, 2.135, 8.596], [8.123, 6.309, 6.172], [5.482, 8.018, 8.078], [8.963, 10.423, 2.035], [6.641, 8.281, 1.392], [1.324, 6.732, 0.938], [0.987, 4.75, 2.606], [4.844, 10.059, 9.377], [3.868, 7.571, 10.153], [8.82, 0.665, 4.303], [7.155, 2.7, 4.373], [1.759, 1.551, 3.357], [4.153, 9.874, 1.628], [10.009, 10.146, 10.254], [4.555, 4.55, 9.203], [3.524, 6.958, 6.98], [10.537, 2.127, 1.305], [1.206, 9.795, 1.798], [6.9, 8.864, 6.2], [10.023, 3.059, 4.653], [0.108, 7.692, 3.309], [6.492, 10.182, 3.791], [1.615, 7.508, 8.974], [5.827, 5.874, 0.657], [0.763, 7.334, 6.155], [4.538, 3.352, 6.536], [9.973, 4.19, 8.629], [6.264, 5.546, 7.76], [7.879, 2.756, 1.426], [9.938, 6.842, 8.346], [2.53, 6.422, 4.531], [5.841, 4.415, 2.923], [5.248, 1.809, 2.493], [7.768, 3.559, 7.057], [10.176, 1.529, 6.991], [0.156, 1.761, 9.484], [3.339, 4.084, 4.112], [9.01, 8.86, 4.647], [4.224, 1.416, 4.841]], "Zr": [[3.249, 5.151, 6.009], [2.886, 5.495, 2.667], [9.228, 0.389, 8.549], [2.695, 8.329, 5.355], [7.412, 1.129, 2.707], [6.165, 3.287, 8.32], [8.185, 9.416, 0.45], [6.174, 3.921, 1.026], [8.344, 5.528, 8.208], [5.347, 8.537, 3.109], [9.767, 7.111, 5.166], [4.911, 0.532, 0.261], [0.601, 5.852, 9.674]]}}, "run_times": ["melt and quench on the learned potential PET-MAD-S 1.6 (with VASP's single points, to correct its pressure), 6 runs (97 to 100 atoms): 5,857 to 8,966 s each on 4 vCPUs (AMD EPYC).", "r²SCAN+rVV10 relaxation in VASP, 6 runs (97 to 100 atoms): 209 to 428 s each on 16 vCPUs (AMD EPYC, Intel Xeon).", "r²SCAN response to a field in VASP, 4 runs (97 to 100 atoms): 1,345 to 2,292 s each on 16 vCPUs (AMD EPYC).", "r²SCAN+rVV10 force constants in VASP, 4 runs (97 to 100 atoms): 512 to 853 s each on 16 vCPUs (AMD EPYC, Intel Xeon).", "r²SCAN+rVV10 elastic constants in VASP, 6 runs (97 to 100 atoms): 871 to 1,222 s each on 16 vCPUs (AMD EPYC).", "HSE06 levels in VASP, 4 runs (97 to 100 atoms): 189 to 272 s each on 16 vCPUs (AMD EPYC, Intel Xeon).", "r²SCAN optical spectrum in VASP, 4 runs (97 to 100 atoms): 585 to 787 s each on 16 vCPUs (AMD EPYC)."]}